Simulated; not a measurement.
{"formula": "HoPt2", "space_group": "Fd-3m", "property": "relaxed structure and ground state", "method": {"name": "optB88-vdW", "program": "VASP 6.6.1", "in_general": "The crystal is relaxed with density functional theory in VASP, a plane-wave PAW code, using optB88-vdW, a nonlocal van der Waals functional, with spin. DFT starts from a learned potential's guess (PET-MAD or PET-OMat) where that lies near the starting structure, and from the starting structure too where the guess goes far. A few collinear magnetic orders are tried wherever a moment survives, and the relaxation keeps the starting symmetry unless such an order lowers it. All this is at 0 K, for perfectly ordered crystals, without zero-point energy, spin–orbit coupling or a Hubbard U. VASP gives the energies, forces and stresses, and our own optimiser moves the atoms and the cell, with the stress corrected for the finite cutoff.", "caveats": ["Holding 4f in the core can leave false steps in formation energy against La and Lu, which keep it in the valence. We haven't measured them in optB88-vdW. A frozen 4f shell overstates the lanthanides' contraction. In our r²SCAN tests against measured cells, insulators' volumes were typically 2% too large with Pr or Nd and 1 to 2% too small with Dy to Tm, against 0.5% too large with Y, La or Lu.", "Our PAW files hold the 4f electrons of Ho in the core, as those of a trivalent ion, so its 4f moments and levels are left out unless a method treats that shell by name."]}, "notes": ["Ho is calculated as trivalent, with its 4f electrons held in the core, so their moment and levels are left out.", "Holding 4f in the core can leave false steps in formation energy against La and Lu, which keep it in the valence. We haven't measured them in optB88-vdW. A frozen 4f shell overstates the lanthanides' contraction. In our r²SCAN tests against measured cells, insulators' volumes were typically 2% too large with Pr or Nd and 1 to 2% too small with Dy to Tm, against 0.5% too large with Y, La or Lu."], "structure": {"origin_choice": 2, "cell": {"a": 7.666}, "sites": [["Ho", "8a", 0.125, 0.125, 0.125], ["Pt", "16d", 0.5, 0.5, 0.5]], "relaxed_in": "optB88-vdW", "starting_structure": "a measured one from the Crystallography Open Database", "before_relaxation": {"space_group": "Fd-3m", "origin_choice": 2, "cell": {"a": 7.586}, "sites": [["Ho", "8a", 0.125, 0.125, 0.125], ["Pt", "16d", 0.5, 0.5, 0.5]]}}, "values": {"volume_Å3_per_atom": 18.77, "density_g_per_cm3": 16.37, "formation_energy_eV_per_atom": -1.144, "band_gap_eV": 0.0, "magnetic_order_without_4f_moments": "none"}, "measured": ["Measured at an unlisted temperature: a = 7.586 Å (Transactions of the Metallurgical Society of AIME 236, 1509, 1966; COD 1537883). The relaxed volume is 3.2% larger."], "notes_on_the_results": {"notes": ["Relaxed HoPt₂: space group Fd-3m, 6 atoms in the primitive cell, 18.77 Å³ per atom, 16.37 g/cm³", "Neighbours: Ho has 12 Pt at 3.18 Å and 4 Ho at 3.32 Å. Pt has 6 Pt at 2.71 Å and 6 Ho at 3.18 Å [icosahedron].", "Formation energy: −1.144 eV per atom, from hcp Ho (space group P6_3/mmc) and fcc Pt (space group Fm-3m).", "Magnetism: no moments. No lower state came from starting with parallel spins. Ho's 4f moment is left out, since its 4f electrons are held in the core.", "Band gap (optB88-vdW): none, so it is a metal. The density of states at the Fermi level, averaged over about 0.1 eV, is 0.56 per eV per atom."]}, "run_times": {"this_calculation": ["The learned potential PET-OMat, first guess at the structure, which DFT may not use (6 atoms): 7 s on 4 vCPUs (AMD EPYC).", "VASP, optB88-vdW single point, 4 runs (6 atoms): from 20 s (6×6×6 k-mesh, light settings) to 54 s (6×6×6 k-mesh, spin-polarised, light settings) on 16 vCPUs, summing to 2.2 min.", "The learned potential PET-OMat, finite-difference Hessian to precondition DFT's relaxation (6 atoms): 7 s on 4 vCPUs (AMD EPYC).", "VASP, optB88-vdW relaxation (6 atoms, 6×6×6 k-mesh, 3 steps): 74 s on 16 vCPUs (AMD EPYC).", "VASP, optB88-vdW single point with band energies (6 atoms, 432 k-points, bands at 45 k-points): 42 s on 16 vCPUs (AMD EPYC).", "Together these used 67 vCPU-minutes."]}}